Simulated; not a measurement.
{"formula": "Na2In2GeS6", "space_group": "Cc", "property": "relaxed structure and ground state", "method": {"name": "r²SCAN", "program": "ABINIT 10.8.3", "in_general": "The crystal is relaxed with density functional theory in ABINIT, a plane-wave PAW code, using r²SCAN, a meta-GGA functional, with spin. DFT starts from a learned potential's guess (PET-MAD or PET-OMat) where that lies near the starting structure, and from the starting structure too where the guess goes far. A few collinear magnetic orders are tried wherever a moment survives, and the relaxation keeps the starting symmetry unless such an order lowers it. All this is at 0 K, for perfectly ordered crystals, without zero-point energy, spin–orbit coupling, a Hubbard U or long-range dispersion forces. ABINIT's PAW files are the JTH set, which was made with PBE."}, "structure": {"cell": {"a": 12.163, "b": 7.944, "c": 12.413, "beta": 108.66}, "sites": [["Na", "4a", 0, 0.0728, 0], ["Na", "4a", 0.2212, 0.2902, 0.6755], ["In", "4a", 0.0441, 0.417, 0.316], ["In", "4a", 0.3611, 0.058, 0.0116], ["Ge", "4a", 0.2976, 0.2209, 0.2561], ["S", "4a", 0.0234, 0.2786, 0.4851], ["S", "4a", 0.2211, -0.0029, 0.8174], ["S", "4a", 0.2228, 0.2396, 0.0694], ["S", "4a", 0.2545, 0.4531, 0.3365], ["S", "4a", 0.422, 0.1963, 0.6309], ["S", "4a", 0.4898, 0.2226, 0.3074]], "relaxed_in": "r²SCAN", "starting_structure": "a measured one from the Crystallography Open Database", "before_relaxation": {"space_group": "Cc", "cell": {"a": 12.165, "b": 7.821, "c": 12.236, "beta": 108.66}, "sites": [["Na", "4a", 0, 0.0716, 0], ["Na", "4a", 0.2191, 0.316, 0.6571], ["In", "4a", 0.0347, 0.4207, 0.3075], ["In", "4a", 0.3517, 0.0651, 0.0025], ["Ge", "4a", 0.2895, 0.2224, 0.2519], ["S", "4a", 0.0154, 0.2778, 0.4767], ["S", "4a", 0.2127, 0.0024, 0.807], ["S", "4a", 0.2176, 0.2513, 0.0634], ["S", "4a", 0.2451, 0.4546, 0.3344], ["S", "4a", 0.4148, 0.1922, 0.6213], ["S", "4a", 0.4804, 0.2276, 0.3013]]}}, "values": {"volume_Å3_per_atom": 25.83, "density_g_per_cm3": 3.16, "formation_energy_eV_per_atom": -0.923, "band_gap_eV": 2.79, "least_direct_gap_eV": 2.79, "magnetic_order": "none"}, "measured": ["Measured at an unlisted temperature: a = 12.165 Å, b = 7.821 Å, c = 12.236 Å and β = 108.66° (Yohannan and Vidyasagar, Journal of Solid State Chemistry, 2016; COD 1561503). The relaxed volume is 3.0% larger. In the measured cell, the relaxed fractional coordinates put every atom within 0.26 Å of its measured place."], "notes_on_the_results": {"notes": ["Relaxed Na₂In₂GeS₆: space group Cc, 22 atoms in the primitive cell, 25.83 Å³ per atom, 3.16 g/cm³", "Neighbours: Na1 has 5 S at 2.81 to 3.03 Å [distorted NaS₅ trigonal bipyramid]. Na2 has 4 S at 2.77 to 2.92 Å [NaS₄, with angles of 94 to 121°]. In1 and In2 have 4 S at 2.45 to 2.51 Å [InS₄ tetrahedron, angles 94 to 116°]. Ge has 4 S (2 at 2.21, 1 at 2.22 and 1 at 2.24 Å) [GeS₄ tetrahedron, angles 104 to 115°]. S1 and S5 have 2 In at 2.45 to 2.47 Å (101 to 104° apart) and 2 Na at 2.77 to 2.82 Å. S2, S3 and S6 have 1 Ge at 2.21 to 2.22 Å, 1 In at 2.49 to 2.51 Å (Ge–S–In 100 to 104°) and 1 Na at 2.86 to 2.92 Å. S4 has 1 Ge at 2.24 Å, 1 In at 2.51 Å and 2 Na at 2.79 and 3.03 Å. The shortest In–Ge distance is 3.60 Å, Na–Ge 3.63 Å, In–In 3.79 Å and Na–In 3.94 Å.", "DFT ends in this structure both from the starting structure and from a learned potential's guess.", "Formation energy: −0.923 eV per atom, from bcc Na (space group Im-3m), fcc In (space group Fm-3m), Ge (space group Fd-3m) and orthorhombic S₈ (space group Fddd).", "Magnetism: no moments survive from a start with parallel spins.", "Band gap (r²SCAN): 2.79 eV, direct, at Γ."]}, "run_times": {"this_calculation": ["The learned potential PET-MAD, first guess at the structure, which DFT may not use (22 atoms): 15 s on 4 vCPUs (AMD EPYC).", "ABINIT, r²SCAN single point, 3 runs (22 atoms): from 9.7 min (15 k-points, spin-polarised, light settings) to 11 min (48 k-points) on 16 vCPUs (AMD EPYC), summing to 31 min.", "The learned potential PET-OMat, finite-difference Hessian to precondition DFT's relaxation, 2 runs (22 atoms): 9 to 10 s each on 4 vCPUs (AMD EPYC).", "ABINIT, r²SCAN relaxation, 2 runs (22 atoms): 20 min (15 k-points, 3 steps) and 20 min (9 k-points, 5 steps) on 16 vCPUs (AMD EPYC).", "ABINIT, r²SCAN single point with band energies (22 atoms, 18 k-points, bands at 55 k-points): 17 min on 16 vCPUs (AMD EPYC).", "Together these used 23 vCPU-hours."]}}